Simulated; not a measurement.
{"formula": "RbAcF4", "space_group": "P4/mmm", "property": "Bader charges", "method": {"name": "r²SCAN, with Bader's analysis of the density", "program": "our DFT code", "known_error": "In our tests on over 100 crystals, our DFT code's and VASP's mean charges of an element differed by 0.01 e in the median, and by about 0.3 e at most, in perchlorates, where our DFT code's match a calculation with all the electrons."}, "notes": ["A Bader charge is not an oxidation state: in a salt it's usually smaller, and in an alloy it also counts how the atoms share the space.", "Our own script averages the atoms' charges, and gives any maximum of the density on a bond between two like atoms of a non-metal or metalloid to those atoms.", "The values leave out spin–orbit coupling.", "The remaining notes are on the crystal's structure and ground state.", "The gap of a halide in r²SCAN is typically 25 to 35% too narrow, by our tests."], "caution": "The crystal's structure or ground state is in some doubt; see the notes after the results.", "values": {"mean_charges_e": {"Rb": 0.91, "Ac": 2.48, "F": -0.85}, "mean_basin_volumes_Å3": {"Rb": 24.9, "Ac": 21.6, "F": 16.4}}, "structure": {"cell": {"a": 4.24, "c": 6.531}, "sites": [["Rb", "1a", 0, 0, 0], ["Ac", "1d", 0.5, 0.5, 0.5], ["F", "4i", 0, 0.5, 0.2899]], "relaxed_in": "r²SCAN", "starting_structure": "a calculated one from the Alexandria database"}, "ground_state": {"method": "r²SCAN", "program": "our DFT code", "energy_above_hull_meV_per_atom": 21, "magnetic_order": "none"}, "notes_on_the_results": {"notes": ["The basins leave out 4% of the cell, where the density is under 0.001 electrons per bohr³.", "The remaining notes are on the crystal's structure and ground state.", "The crystal lies 21 meV per atom above another structure of this formula, one built by analogy with a form of RbLaF₄, in space group Pnma."]}, "run_times": {"this_property": ["Our DFT code, r²SCAN single point with Bader charges (6 atoms, 384 k-points): 17 s on 4 vCPUs (Intel Xeon)."]}}